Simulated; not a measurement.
{"formula": "Mg2RhGe2", "space_group": "P4/mbm", "property": "plasma frequency and Fermi velocity", "method": {"name": "r²SCAN", "program": "The DFT code and BoltzTraP2 26.3.1", "known_error": "In our tests on 28 metals, its plasma frequencies missed the measured ones by 13% in the median and were mostly too high, most of all in the magnets Fe and FeSn, at 1.7 and 2.6 times the measured."}, "notes": ["BoltzTraP2 interpolated the bands from 126 irreducible k-points. The sums over the Fermi surface are at 300 K, without spin–orbit coupling. The plasma frequency is Drude's, unscreened. All electrons are taken to have one mean free path λ, which isn't calculated. Correlations that make electrons heavier are left out."], "structure": {"cell": {"a": 6.424, "c": 4.134}, "sites": [["Mg", "4g", 0.1755, 0.6755, 0], ["Rh", "2b", 0, 0, 0.5], ["Ge", "4h", 0.3641, 0.8641, 0.5]], "relaxed_in": "r²SCAN", "starting_structure": "a calculated one from the Alexandria database"}, "values": {"plasma_frequency_eV": 3.68, "rms_fermi_velocity_1e5_m_per_s": 6.85, "resistivity_times_mean_free_path_1e-16_ohm_m2": 25.8, "lowest_plasma_frequency_eV": 3.0, "highest_plasma_frequency_eV": 4.75, "resistivity_times_mean_free_path_along_best_axis_1e-16_ohm_m2": 16.1, "resistivity_times_mean_free_path_along_worst_axis_1e-16_ohm_m2": 36.8}, "ground_state": {"method": "r²SCAN", "program": "dft", "energy_above_hull_meV_per_atom": 45, "magnetic_order": "none"}, "notes_on_the_results": {"notes": ["The plasma frequency is 3.00 eV in the ab plane and 4.75 along c, with a root mean square of 3.68. On their own k-mesh, these sums have 0.19 states per eV and atom at the Fermi level.", "The resistivity times λ is 36.8 × 10⁻¹⁶ Ω m² in the ab plane and 16.1 along c, with a harmonic mean of 25.8.", "The remaining notes are on the crystal's structure and ground state.", "Another structure of this formula, one from Alexandria in space group C2/m, lies 9 meV per atom below the crystal."]}, "run_times": {"this_property": ["r²SCAN single point with band energies (10 atoms, 250 k-points, bands at 54 k-points): 15 s on 4 vCPUs (Intel Xeon).", "r²SCAN single point with band energies, 2 runs (10 atoms, 250 k-points): 7 s (bands at 126 k-points) and 13 s (bands at 320 k-points) on 16 vCPUs (AMD EPYC).", "BoltzTraP2, band interpolation and Boltzmann transport, 2 runs (10 atoms, 5 bands): 4 s (54 irreducible k-points) and 4 s (126 irreducible k-points) on 4 vCPUs (Intel Xeon).", "Together these used 6.9 vCPU-minutes."]}}